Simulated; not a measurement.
{"property": "hyperfine couplings of a paramagnetic defect, as ESR and ENDOR would see them", "host": "α-quartz SiO₂", "formula": "SiO2", "defect": "Sc on a site of Si", "symbol": "Sc_Si", "charge": 1, "spin_S": "1", "method": "Every coupling is calculated by DFT, and not measured, in the plane-wave PAW program VASP 6.6.1 (a patched build), with the tensors as in Szász, Hornos, Marsman and Gali (Phys. Rev. B 88, 075202). Each is under its method's name: the screened hybrid HSE06; DD-PBE0, an unscreened hybrid with a share of 1/ε∞ = 0.417 of exact exchange (with ε∞ from r²SCAN in our DFT code); the meta-GGA r²SCAN; or the GGA PBEsol. With less exact exchange a trapped carrier tends to spread further. The cell has 144 sites, on r²SCAN's lattice from our DFT code, with the Γ point alone, a cutoff of 400 eV and the PAW files O, Sc_sv and Si_GW. The starting structure and the spin came from an earlier search over sites, shapes and spins, in r²SCAN and HSE06 in our DFT code. HSE06 relaxed it at that spin, aiming at forces under 0.05 eV/Å. Each method was then made self-consistent at that one structure and spin, from HSE06's orbitals. The contact term includes VASP's perturbative term for the core's polarisation at O and Sc, which VASP finds with a GGA's potential in every method. It leaves out the frozen core's polarisation at Si. No zero-field splitting is given, since this method can't give one for spins on heavier atoms or on separate anions. The calculation is scalar-relativistic, with no spin–orbit coupling, and so has no g shift and no orbital term. It has no vibrations either. Nuclear spins, moments and abundances are from EasySpin's table, after Stone (IAEA INDC(NDS)-0658 and 0650).", "lab_check": "For nuclei other than transition-metal guests' own, the method passed its check against 73 measured couplings of 45 centres: HSE06's median error in a coupling's size was 7%, with 65 within 30%. DD-PBE0's was 7%, r²SCAN's 10% and PBEsol's 19%. HSE06's median error in 16 measured quadrupole couplings' sizes was 8%, and 58 of 71 centres had the point group of their source's model. Signs weren't checked, and many of the measured values were read from abstracts or from others' tables. Another 8 measured centres have no finished calculation.", "known_error": "In tests in HSE06 on a few centres, the largest coupling of the atom with the most spin changed by up to 7% in a cell twice as large (5 centres, in SiC, AlN, Si₃N₄ and HfO₂), by up to 3% with a higher cutoff and finer grids (9 centres), and by under 1% when relaxed further (10). In the first two of those tests, weaker couplings changed by up to 11% and 6%. All of those were at the Γ point. For five more centres in smaller cells of InGaZnO₄, In₂O₃ and ZnO, three of them at a mean-value point, the higher cutoff and finer grids changed none by over 4%. In narrower gaps the spin reaches further, and the errors are larger: for Se⁺ in Si, in PBEsol, 512 sites on a mesh changed the nearest Si's coupling by about 20%, and a weaker one by over a factor of two. Each PAW file was tested on a few small radicals or free ions, against all-electron X2C in PySCF in the same functional, with the coupling's operator by our own code. Each isotope below has VASP's error in a for the worst test with s-like spin, and for the worst with pure p or d spin, whose a comes from polarisation alone, where there was such a test. Those errors are percentages of the all-electron HSE06 value, and a positive one lies on the side away from zero. With p or d spin, much of r²SCAN's and PBEsol's difference from HSE06 in a is this error in the core's treatment, so b and the atoms' spins compare the functionals more fairly. The field gradients weren't tested in that way. Quadrupole couplings of B, Zn, Ga, Ge and In may be somewhat off. Searching 47 defects again, with three times the random moves, found a state that was over 0.1 eV lower at 5 of their 154 stable charges (3%), all in oxides.", "definitions": "Couplings are for H = S·A·I, with the state's whole spin S, and include the sign of the isotope's magnetic moment. The isotropic part a is the contact term. The axial part b is half of the dipolar principal value of largest size, so an axial tensor has a + 2b along its axis and a − b across it. At g = 2, 28.0 MHz splits a line by 1 mT. Vzz is the electric field gradient's principal value of largest size, and η is |Vxx − Vyy|/|Vzz|. In the methods other than HSE06, b and Vzz are from the principal values whose axes lie nearest to HSE06's. An atom's spin is the net spin, in electrons, of all the space that is nearer to it than to any other atom, so a vacancy's is shared among its neighbours. The parts by angular momentum are those within its PAW sphere, which misses much of a diffuse orbital and can take in some of a neighbour's. Places are in Å from the defect's middle. They and the axes are in the Cartesian frame of the primitive cell below. A small v is a vacancy.", "notes": ["The search met a lower state, at this charge or another, in which the host had rearranged further or another defect had formed. That state wasn't taken as a start."], "structure_in_HSE06": {"in_words": "One Sc lies between the sites, with 5 O at 1.85 to 2.32 Å. A 4-fold site of Si is empty, 1.63 Å from the Sc.", "atoms_as_element_x_y_z_spin": ["Sc -0.70 -0.13 0.41 -0.01", "O 1.86 0.66 -1.46 0.95", "O 1.32 -0.58 1.10 0.84", "O -0.18 1.67 0.07 0.03", "O -0.46 -1.16 -1.11 0.02"]}, "spin_on_all_atoms_by_element": {"HSE06": {"O": 2.02, "Sc": -0.01, "Si": -0.01}, "DD-PBE0": {"O": 2.02, "Sc": -0.01, "Si": -0.01}, "r²SCAN": {"O": 2.03, "Sc": -0.02, "Si": -0.01}, "PBEsol": {"O": 2.02, "Sc": -0.01, "Si": 0.0}}, "isotopes": {"⁴⁵Sc": {"I": "7/2", "γ/2π_MHz/T": 10.359, "Q_barn": -0.22, "natural_abundance_percent": 100.0, "tests_on_radicals": {"with pure d spin": {"all_electron_a_in_HSE06_MHz": -230, "VASP's_error_percent": {"HSE06": 3, "r²SCAN": -24, "PBEsol": 4}}, "with s-like spin": {"all_electron_a_in_HSE06_MHz": 1569, "VASP's_error_percent": {"HSE06": -4, "r²SCAN": 1, "PBEsol": -4}}, "VASP's_error_in_b_in_HSE06_percent": 13}}, "¹⁷O": {"I": "5/2", "γ/2π_MHz/T": -5.774, "Q_barn": -0.0256, "natural_abundance_percent": 0.038, "tests_on_radicals": {"with s-like spin": {"all_electron_a_in_HSE06_MHz": -275, "VASP's_error_percent": {"HSE06": 3, "r²SCAN": 15, "PBEsol": 6}}, "with pure p spin": {"all_electron_a_in_HSE06_MHz": -58.8, "VASP's_error_percent": {"HSE06": 5, "r²SCAN": 69, "PBEsol": 19}}, "VASP's_error_in_b_in_HSE06_percent": 2}}, "²⁹Si": {"I": "1/2", "γ/2π_MHz/T": -8.465, "natural_abundance_percent": 4.6832, "tests_on_radicals": {"with s-like spin": {"all_electron_a_in_HSE06_MHz": -416, "VASP's_error_percent": {"HSE06": 1, "r²SCAN": -5, "PBEsol": 2}}, "with pure p spin": {"all_electron_a_in_HSE06_MHz": -145, "VASP's_error_percent": {"HSE06": 3, "r²SCAN": -15, "PBEsol": 8}}, "VASP's_error_in_b_in_HSE06_percent": -1}}}, "about_the_shells": "No symmetry was imposed on the runs. The approximate point group has those of the crystal's operations that keep the nearby atoms within 0.07 Å (0.2 Å in a flexible network, if its bonds match), and the main spins and their couplings within 15%, in HSE06 or on a mesh if one was run. Spins and tensors are averaged over it, since the supercell and its k-point often have less symmetry than the defect. Where they split like nuclei by more than that, the group found is too low. A shell is the nuclei of one element that lie about as far from the defect's middle and whose principal values match within about 5% of the largest, by symmetry or by chance. Its values are their mean, and its place, neighbours and axis are those of one of them. Only the defect's own atoms, those with the most spin and the most strongly coupled are given, and none that lies nearly as close to the defect's image in the next cell. The values are for one frozen structure, whose spin can be gathered on fewer atoms than ESR finds. A real centre that hops or tunnels between like distortions shows their average, and one on another of the host's sites may differ.", "approximate_point_group": "C1", "shells": [{"nucleus": "⁴⁵Sc", "count": 1, "role": "the defect's own", "place_Å": "-0.70 -0.13 0.41", "from_the_nearest_atom_with_the_most_spin_Å": 3.27, "neighbours": "5 O at 1.85 to 2.32 Å", "spin_on_each_atom": {"HSE06": -0.012, "DD-PBE0": -0.009, "r²SCAN": -0.016, "PBEsol": -0.013}, "spin_in_its_sphere_in_HSE06": {"s": -0.002, "p": -0.002, "d": -0.013}, "isotropic_a_MHz": {"HSE06": -8.3, "DD-PBE0": -9.29, "r²SCAN": -10.1, "PBEsol": -7.31}, "core's_part_of_a_in_HSE06_MHz": 0.88, "axial_b_MHz": {"HSE06": -0.27, "DD-PBE0": -0.28, "r²SCAN": -0.18, "PBEsol": -0.21}, "principal_values_in_HSE06_MHz": [-8.83, -8.29, -7.77], "quadrupole_coupling_eQVzz/h_MHz": {"HSE06": 37.1, "DD-PBE0": 37.8, "r²SCAN": 36.3, "PBEsol": 35.4}, "η_in_HSE06": 0.68}, {"nucleus": "¹⁷O", "count": 1, "role": "the one with the most spin in HSE06", "place_Å": "1.86 0.66 -1.46", "neighbours": "1 Si at 1.66 Å", "spin_on_each_atom": {"HSE06": 0.952, "DD-PBE0": 0.96, "r²SCAN": 0.963, "PBEsol": 0.953}, "spin_in_its_sphere_in_HSE06": {"s": 0.013, "p": 0.747}, "isotropic_a_MHz": {"HSE06": -24.6, "DD-PBE0": -29.4, "r²SCAN": -53.5, "PBEsol": -14.6}, "core's_part_of_a_in_HSE06_MHz": 58.6, "axial_b_MHz": {"HSE06": -67.0, "DD-PBE0": -68.4, "r²SCAN": -64.3, "PBEsol": -51.3}, "principal_values_in_HSE06_MHz": [-158, 45.9, 38.9], "axis_of_b_in_HSE06": "0.84 -0.33 -0.42", "quadrupole_coupling_eQVzz/h_MHz": {"HSE06": -15.4, "DD-PBE0": -15.7, "r²SCAN": -14.6, "PBEsol": -11.2}, "η_in_HSE06": 0.51}, {"nucleus": "¹⁷O", "count": 1, "place_Å": "1.32 -0.58 1.10", "from_the_nearest_atom_with_the_most_spin_Å": 2.9, "neighbours": "1 Si at 1.67 Å and 1 Sc at 2.18 Å", "spin_on_each_atom": {"HSE06": 0.843, "DD-PBE0": 0.905, "r²SCAN": 0.74, "PBEsol": 0.564}, "spin_in_its_sphere_in_HSE06": {"s": 0.012, "p": 0.677}, "isotropic_a_MHz": {"HSE06": -24.7, "DD-PBE0": -31.1, "r²SCAN": -45.2, "PBEsol": -11.6}, "core's_part_of_a_in_HSE06_MHz": 53.5, "axial_b_MHz": {"HSE06": -63.8, "DD-PBE0": -67.6, "r²SCAN": -56.7, "PBEsol": -42.1}, "principal_values_in_HSE06_MHz": [-152, 39.4, 38.8], "axis_of_b_in_HSE06": "-0.38 -0.23 0.90", "quadrupole_coupling_eQVzz/h_MHz": {"HSE06": -14.0, "DD-PBE0": -15.1, "r²SCAN": -11.9, "PBEsol": -7.88}, "η_in_HSE06": 0.55}, {"nucleus": "¹⁷O", "count": 1, "place_Å": "1.15 -2.44 2.65", "from_the_nearest_atom_with_the_most_spin_Å": 5.2, "neighbours": "2 Si at 1.62 Å", "spin_on_each_atom": {"HSE06": 0.104, "DD-PBE0": 0.077, "r²SCAN": 0.116, "PBEsol": 0.114}, "spin_in_its_sphere_in_HSE06": {"s": 0.001, "p": 0.095}, "isotropic_a_MHz": {"HSE06": -2.12, "DD-PBE0": -3.48, "r²SCAN": -4.92, "PBEsol": -0.69}, "core's_part_of_a_in_HSE06_MHz": 8.03, "axial_b_MHz": {"HSE06": -9.67, "DD-PBE0": -7.57, "r²SCAN": -10.4, "PBEsol": -9.54}, "principal_values_in_HSE06_MHz": [-21.5, 7.59, 7.51], "axis_of_b_in_HSE06": "-0.10 0.91 -0.40", "quadrupole_coupling_eQVzz/h_MHz": {"HSE06": -4.81, "DD-PBE0": -5.13, "r²SCAN": -4.53, "PBEsol": -4.58}, "η_in_HSE06": 0.78}, {"nucleus": "²⁹Si", "count": 1, "place_Å": "2.19 2.14 -2.15", "from_the_nearest_atom_with_the_most_spin_Å": 1.66, "neighbours": "4 O at 1.61 to 1.66 Å", "spin_on_each_atom": {"HSE06": 0.002, "DD-PBE0": 0.002, "r²SCAN": -0.002, "PBEsol": -0.002}, "spin_in_its_sphere_in_HSE06": {"s": -0.004, "p": -0.006, "d": 0.005}, "isotropic_a_MHz": {"HSE06": 19.3, "DD-PBE0": 20.2, "r²SCAN": 21.1, "PBEsol": 21.7}, "axial_b_MHz": {"HSE06": 0.59, "DD-PBE0": 0.53, "r²SCAN": 0.54, "PBEsol": 0.59}, "principal_values_in_HSE06_MHz": [20.5, 19.0, 18.3], "axis_of_b_in_HSE06": "0.56 0.24 0.79"}, {"nucleus": "²⁹Si", "count": 1, "place_Å": "2.16 -1.98 1.47", "from_the_nearest_atom_with_the_most_spin_Å": 3.96, "neighbours": "4 O at 1.59 to 1.67 Å", "spin_on_each_atom": {"HSE06": -0.01, "DD-PBE0": -0.009, "r²SCAN": -0.011, "PBEsol": -0.006}, "spin_in_its_sphere_in_HSE06": {"s": -0.004, "p": -0.01, "d": 0.001}, "isotropic_a_MHz": {"HSE06": 18.8, "DD-PBE0": 19.9, "r²SCAN": 17.6, "PBEsol": 13.4}, "axial_b_MHz": {"HSE06": -0.6, "DD-PBE0": -0.58, "r²SCAN": -0.49, "PBEsol": -0.45}, "principal_values_in_HSE06_MHz": [19.6, 19.1, 17.6], "axis_of_b_in_HSE06": "-0.40 0.89 -0.21"}, {"nucleus": "¹⁷O", "count": 1, "place_Å": "-0.18 1.67 0.07", "from_the_nearest_atom_with_the_most_spin_Å": 2.75, "neighbours": "1 Si at 1.60 Å and 1 Sc at 1.90 Å", "spin_on_each_atom": {"HSE06": 0.035, "DD-PBE0": 0.023, "r²SCAN": 0.053, "PBEsol": 0.098}, "spin_in_its_sphere_in_HSE06": {"s": 0.003, "p": 0.03}, "isotropic_a_MHz": {"HSE06": -10.2, "DD-PBE0": -9.26, "r²SCAN": -13.2, "PBEsol": -12.6}, "core's_part_of_a_in_HSE06_MHz": 2.31, "axial_b_MHz": {"HSE06": -2.76, "DD-PBE0": -2.0, "r²SCAN": -4.01, "PBEsol": -7.14}, "principal_values_in_HSE06_MHz": [-15.7, -7.83, -6.96], "axis_of_b_in_HSE06": "0.86 -0.30 -0.41", "quadrupole_coupling_eQVzz/h_MHz": {"HSE06": -2.35, "DD-PBE0": -2.49, "r²SCAN": -2.15, "PBEsol": -2.14}, "η_in_HSE06": 0.23}, {"nucleus": "¹⁷O", "count": 1, "place_Å": "3.64 1.94 -2.80", "from_the_nearest_atom_with_the_most_spin_Å": 2.57, "neighbours": "2 Si at 1.61 Å", "spin_on_each_atom": {"HSE06": 0.026, "DD-PBE0": 0.02, "r²SCAN": 0.035, "PBEsol": 0.058}, "spin_in_its_sphere_in_HSE06": {"s": 0.002, "p": 0.022}, "isotropic_a_MHz": {"HSE06": -9.27, "DD-PBE0": -8.79, "r²SCAN": -10.8, "PBEsol": -9.18}, "core's_part_of_a_in_HSE06_MHz": 1.72, "axial_b_MHz": {"HSE06": -2.45, "DD-PBE0": -1.96, "r²SCAN": -3.2, "PBEsol": -4.66}, "principal_values_in_HSE06_MHz": [-14.2, -6.87, -6.77], "axis_of_b_in_HSE06": "0.40 0.85 -0.35", "quadrupole_coupling_eQVzz/h_MHz": {"HSE06": -5.35, "DD-PBE0": -5.47, "r²SCAN": -5.06, "PBEsol": -4.86}, "η_in_HSE06": 0.27}], "agreement_between_methods": {"about": "Each is against HSE06. The overlap is 1 − Σ|s − s′|/Σ(|s| + |s′|) over all atoms, and is 1 where their spins are the same. The counts and the mean are over the shells above that have a principal value of 5 MHz or more in HSE06, and the mean is of the changes' sizes, in the principal value whose axis lies nearest to that of HSE06's largest.", "DD-PBE0": {"overlap_of_the_atoms'_spins": 0.96, "shells_with_the_same_sign_of_a": "8 of 8", "same_strongest_shell": false, "mean_change_in_the_largest_principal_value_percent": 9}, "r²SCAN": {"overlap_of_the_atoms'_spins": 0.94, "shells_with_the_same_sign_of_a": "8 of 8", "same_strongest_shell": true, "mean_change_in_the_largest_principal_value_percent": 16}, "PBEsol": {"overlap_of_the_atoms'_spins": 0.86, "shells_with_the_same_sign_of_a": "8 of 8", "same_strongest_shell": true, "mean_change_in_the_largest_principal_value_percent": 28}}, "host_crystal": {"space_group": "P3_221", "primitive_cell_Å": ["4.9192 0.0000 0.0000", "-2.4596 4.2602 0.0000", "0.0000 0.0000 5.4160"], "supercell_matrix": [[-2, 1, 0], [-2, -3, 0], [2, 1, 2]], "nearest_image_Å": 13}, "run_times": ["a rough start in PBEsol or PBEsol+U, an HSE06 relaxation, and the couplings in HSE06 and then in the three other methods, in VASP (144 atoms): 5,305 s on 16 vCPUs (AMD EPYC)."]}